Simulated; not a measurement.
{"formula": "CdNpO2(TeO3)2", "space_group": "C2/m", "property": "band gap", "method": {"name": "HSE06, without phonons or spin–orbit coupling", "program": "dft", "known_error": "We have no test on such magnets, and in our tests on four magnetic dioxides of actinides HSE06 missed the measured gap by 0.3 eV on average."}, "notes": ["Whether the gap is direct is judged in the zone of the magnetic cell, which is twice as large as the crystal's primitive cell and folds its bands.", "Spin–orbit coupling, which is left out, splits a partly filled f shell, and may change this gap markedly.", "The remaining notes are on the crystal's structure and ground state.", "A partly filled 5f shell has several states in r²SCAN, and a calculation can end in one that is up to 0.1 eV per atom above the lowest, with another gap and another ranking of the magnetic orders.", "The ground state's moments on neptunium are the spins alone, without the orbital moments that spin–orbit coupling brings. The real moments on neptunium, and their order, may be quite different, or they may vanish.", "r²SCAN puts the filled 5f levels of neptunium too high and the empty ones too low, so the real gap may be much wider than r²SCAN's, as it was by 1.5 to 2 eV in our tests of three dioxides.", "r²SCAN+rVV10 can choose the wrong magnetic order, or give one to a crystal that really has none."], "caution": "The crystal's structure or ground state is in some doubt; see the notes after the results.", "structure": {"cell": {"a": 12.893, "b": 5.956, "c": 5.048, "beta": 110.36}, "sites": [["Cd", "2a", 0, 0, 0], ["Np", "2d", 0, 0.5, 0.5], ["Te", "4i", 0.2017, 0, 0.73], ["O", "4i", 0.1643, 0, 0.3424], ["O", "4i", 0.4157, 0, 0.7139], ["O", "8j", 0.1021, 0.2231, 0.7729]], "relaxed_in": "r²SCAN+rVV10", "starting_structure": "a calculated one from the Alexandria database"}, "values": {"band_gap_eV": 3.34, "gap_type": "indirect", "least_direct_gap_eV": 3.5, "band_gap_with_spin_orbit_eV": null, "sizes_of_the_largest_moments_within_atomic_spheres_μB": {"Np": 0.81}}, "ground_state": {"method": "r²SCAN+rVV10", "program": "dft", "energy_above_hull_meV_per_atom": 32, "band_gap_eV": 1.49, "band_gap_with_spin_orbit_eV": 1.13, "magnetic_order": "antiferromagnetic", "kind_of_order_is_decided_in_this_method": false}, "notes_on_the_results": {"notes": ["HSE06 with spin–orbit coupling isn't set up here for magnets. The change that the coupling makes in r²SCAN+rVV10 would leave a gap of 2.98 eV, but what it does to this partly filled shell there needn't hold in HSE06.", "The remaining notes are on the crystal's structure and ground state.", "The magnetic order is undecided, since the lowest states are too close to rank with confidence."]}, "run_times": {"this_property": ["HSE06 single point with band energies, 2 runs (24 atoms, 24 k-points, bands at 8 k-points, spin-polarised): 10 to 11 min each on 16 vCPUs (Intel Xeon).", "PBEsol+U single point, 2 runs (24 atoms, 8 k-points, spin-polarised): 29 to 33 s each on 4 vCPUs (Intel Xeon).", "PBEsol+U search for the lowest filling of the orbitals (24 atoms, 8 k-points, spin-polarised, light settings): 1.9 min on 4 vCPUs (Intel Xeon).", "Together these used 6.0 vCPU-hours."]}}